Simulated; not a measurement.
{"formula": "GdHPo", "space_group": "P-6m2", "property": "magnetic ground state among collinear orders", "method": {"name": "r²SCAN", "program": "dft", "known_error": "On compounds whose moments are Gd's in our tests, it told rightly whether a magnet has a net moment or is an antiferromagnet in 74 of 88, and gave a net moment to 14 of the 68 antiferromagnets."}, "notes": ["The moments are spins alone, and a site's is that within a sphere whose radius is about 0.4 of its atom's shortest bond.", "The values with spin–orbit coupling rest on a further run, with no atom moved and the spins started along c. All the others leave it out.", "Nearly all the compounds of Po from which the hull is built are copies of like elements' compounds, so a missing competing phase is likelier than usual.", "Without spin–orbit coupling, the gap in r²SCAN of a compound of Pb, Bi or Po can be far wider than the real one, as it is in PbTe and Bi₂Te₃.", "With spin–orbit coupling a gap in r²SCAN is usually too narrow, so it needn't be nearer the real one than the gap without."], "caution": "Some of these results are doubtful; see the notes after them.", "values": {"magnetic_order": "antiferromagnetic", "kind_of_order_is_decided_in_this_method": true, "net_moment_μB_per_formula_unit": 0.0, "site_moments_μB": {"Gd": [6.92, -6.92]}, "with_spin_orbit": {"sizes_of_spin_moments_μB": {"Gd": 6.89}}, "without_it_on_the_same_k_points": {"sizes_of_spin_moments_μB": {"Gd": 6.92}}, "list_of_orders": [{"order": "the ground state's order (spins opposed in none of the Gd–Gd pairs at 4.10 Å, all at 4.40 Å and none at 7.11 Å)", "energy_meV_per_magnetic_atom": -9.2}, {"order": "spins opposed in 2/3 of the Gd–Gd pairs at 4.10 Å, none at 4.40 Å and 2/3 at 7.11 Å", "energy_meV_per_magnetic_atom": -6.7}, {"order": "spins opposed in 2/3 of the Gd–Gd pairs at 4.10 Å, none at 4.40 Å and 1/3 at 7.11 Å", "energy_meV_per_magnetic_atom": -6.2}, {"order": "spins opposed in 2/3 of the Gd–Gd pairs at 4.10 Å, all at 4.40 Å and 1/3 at 7.11 Å", "energy_meV_per_magnetic_atom": -5.7}, {"order": "parallel spins", "energy_meV_per_magnetic_atom": 0}]}, "structure": {"cell": {"a": 4.104, "c": 4.398}, "sites": [["Gd", "1a", 0, 0, 0], ["H", "1c", "1/3", "2/3", 0], ["Po", "1f", "2/3", "1/3", 0.5]], "relaxed_in": "r²SCAN", "starting_structure": "a guess, made by putting other elements into another crystal's structure, with its cell estimated from like compounds, by learned potentials and a fit to DFT's volumes"}, "ground_state": {"method": "r²SCAN", "program": "dft", "energy_above_hull_meV_per_atom": 0}, "notes_on_the_results": {"notes": ["By their coarse meshes of k-points, the list's energies can be several meV off.", "Spins are parallel out to 4.10 Å, and opposed in all of the Gd–Gd pairs at 4.40 Å and in all at 6.02 Å. The spins form alternating (001) layers, 4.4 Å apart.", "This is the lowest state found from six collinear starts. The list's distances and energies, per Gd, are from rougher runs with fewer k-points, on the structure relaxed from parallel spins. With the full k-points, and relaxed only where that promised a gain, this state lies 8.7 meV per Gd below parallel spins. Relaxing this order promised next to no gain, so its structure is the one to which the parallel start relaxed. The list leaves out further states, from −5.1 up."]}}